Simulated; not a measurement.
{"formula": "Fr2Ag2ZrTe4", "space_group": "C222", "property": "spin–orbit splittings at the band edges", "method": {"name": "r²SCAN with spin–orbit coupling", "program": "dft", "known_error": "In our tests on 11 semiconductors with no atom heavier than tellurium, r²SCAN's split-off energies were typically 5% under the measured ones (in Carrier and Wei, arXiv:cond-mat/0403409), while its gaps are usually too narrow, and its spin splittings have had only one test against measurement (Sakano et al., arXiv:1205.3005)."}, "notes": ["The bands, and so the gap, were made self-consistent with spin–orbit coupling, with no atom moved.", "Coordinates of k are in the reciprocal axes of the conventional cell.", "The remaining notes are on the crystal's structure and ground state.", "Nearly all the compounds of Fr from which the hull is built are copies of like elements' compounds, so a missing competing phase is likelier than usual.", "r²SCAN+rVV10 puts Cu's and Ag's filled d levels too high, so such a compound's gap is typically 0.6 to 1.1 eV too narrow, and can close."], "structure": {"cell": {"a": 6.577, "b": 15.437, "c": 6.575}, "sites": [["Fr", "4k", 0.25, 0.25, 0.2611], ["Ag", "2a", 0, 0, 0], ["Ag", "2c", 0.5, 0, 0.5], ["Zr", "2b", 0, 0.5, 0], ["Te", "8l", 0.2428, 0.3965, 0.7586]], "relaxed_in": "r²SCAN+rVV10", "starting_structure": "a guess, made by putting other elements into another crystal's structure, with its cell estimated from like compounds, by learned potentials and a fit to DFT's volumes"}, "values": {"r²SCAN_gap_without_the_coupling_eV": 1.7, "r²SCAN_gap_with_the_coupling_eV": 1.67, "valence_top_at": "near k = (0.04, 0, 0.5)", "conduction_bottom_at": "near k = (0.01, 1, 0)", "valence_spin_splitting_meV": 17, "valence_spin_splitting_coefficient_α_eV_Å": 0.22, "conduction_spin_splitting_meV": 3, "conduction_spin_splitting_coefficient_α_eV_Å": 0.16}, "ground_state": {"method": "r²SCAN+rVV10", "program": "dft", "energy_above_hull_meV_per_atom": 0, "magnetic_order": "none"}, "notes_on_the_results": {"notes": ["Without the coupling, neither edge is a threefold level that lies clear of the other bands, so no split-off energy is given.", "Spins at the valence edge: the band's two branches lie 17 meV apart. The edge lies 0.040 Å⁻¹ from the zone-boundary point k = (0, 0, 0.5), where time reversal makes them meet, and 4.6 meV higher than the band there. Near that point they part by 2αk, with a linear coefficient α of 0.22 eV Å along [1 0 0] and 0.17 across it. The spins point towards the point or away from it, in a radial pattern. Their component along any one axis makes up at most 46% of their squared length, with each direction of k weighted by its splitting squared. Rashba's pattern makes up 0% of the spins' squared length, with the same weights.", "Spins at the conduction edge: the band's two branches lie 3.1 meV apart. The edge lies 0.010 Å⁻¹ from the zone-boundary point k = (0, 1, 0), where time reversal makes them meet, and under 1 meV lower than the band there. Near that point they part by 2αk, with a linear coefficient α of 0.16 eV Å along [1 0 0], 0.06 along [0 0 1], and next to nothing at right angles to both. The spins turn the opposite way to k as k goes round the point, in Dresselhaus's pattern. Their component along any one axis makes up at most 85% of their squared length, with each direction of k weighted by its splitting squared. Rashba's pattern makes up 0% of the spins' squared length, with the same weights."]}, "run_times": {"this_property": ["r²SCAN single point, 2 runs (9 atoms): 40 s (36 k-points) and 81 s (120 k-points) on 4 vCPUs (Intel Xeon).", "r²SCAN single point with band energies, 3 runs (9 atoms, 36 k-points): from 42 s (bands at 7 k-points) to 2.1 min (bands at 51 k-points) on 4 vCPUs (Intel Xeon), summing to 3.7 min.", "r²SCAN+SOC single point with band energies (9 atoms, 36 k-points, with a search for the band edges over many further k-points): 6.8 min on 16 vCPUs (Intel Xeon).", "Together these used 2.2 vCPU-hours."]}}